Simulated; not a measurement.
{"formula": "ThOs4As12", "space_group": "Im-3", "property": "Bader charges", "method": {"name": "r²SCAN, with Bader's analysis of the density", "program": "our DFT code", "known_error": "In our tests on over 100 crystals, our DFT code's and VASP's mean charges of an element differed by 0.01 e in the median, and by about 0.3 e at most, in perchlorates, where our DFT code's match a calculation with all the electrons."}, "notes": ["A Bader charge is not an oxidation state: in a salt it's usually smaller, and in an alloy it also counts how the atoms share the space.", "Our own script averages the atoms' charges, and gives any maximum of the density on a bond between two like atoms of a non-metal or metalloid to those atoms.", "The values leave out spin–orbit coupling."], "structure": {"cell": {"a": 8.56}, "sites": [["Th", "2a", 0, 0, 0], ["Os", "8c", 0.25, 0.25, 0.25], ["As", "24g", 0, 0.1487, 0.347]], "relaxed_in": "r²SCAN", "starting_structure": "a calculated one from the Materials Project"}, "values": {"mean_charges_e": {"Th": 2.01, "Os": -0.15, "As": -0.12}, "mean_basin_volumes_Å3": {"Th": 21.7, "Os": 18.0, "As": 18.3}}, "ground_state": {"method": "r²SCAN", "program": "our DFT code", "energy_above_hull_meV_per_atom": 0, "magnetic_order": "none"}, "notes_on_the_results": {"notes": ["The remaining notes are on the crystal's structure and ground state.", "At its size, the gap in r²SCAN is typically 20 to 40% too narrow, by our tests, and can be under half the real one."]}, "run_times": {"this_property": ["Our DFT code, r²SCAN single point with Bader charges (17 atoms, 5×5×5 k-mesh): 29 s on 4 vCPUs (AMD EPYC)."]}}